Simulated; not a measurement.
{"formula": "IrSi", "space_group": "Pnma", "property": "relaxed structure and ground state", "method": {"name": "PBE0", "program": "dft", "in_general": "The crystal is relaxed with density functional theory in a plane-wave PAW code, using PBE0, a hybrid functional with a quarter of exact exchange, with spin. DFT starts from a learned potential's guess (PET-MAD or PET-OMat) where that lies near the starting structure, and from the starting structure too where the guess goes far. A few collinear magnetic orders are tried wherever a moment survives, and the relaxation keeps the starting symmetry unless such an order lowers it. All this is at 0 K, for perfectly ordered crystals, without zero-point energy, spin–orbit coupling, a Hubbard U or long-range dispersion forces. Here r²SCAN relaxes each crystal first and searches its magnetic orders. PBE0 then relaxes it again on a coarser k-mesh, and its energy is corrected to the usual mesh by the change that r²SCAN shows between the two. In HSE06, where we tested it, that leaves an error of about 2 meV per atom in an insulator, and up to 20 in a metal. Where both functionals give a crystal no moments and a gap of over 0.15 eV, and r²SCAN shows that the coarser mesh displaces its structure, that is corrected in the same way."}, "notes": ["PBE0 began from r²SCAN's result, and ran on a coarser k-mesh. Its energy is corrected to the usual mesh by the change that r²SCAN shows between the two, which in a metal leaves it uncertain by 5 to 20 meV per atom."], "structure": {"cell": {"a": 5.567, "b": 3.127, "c": 6.373}, "sites": [["Ir", "4c", -0.0038, 0.25, 0.2058], ["Si", "4c", 0.182, 0.25, 0.5575]], "relaxed_in": "PBE0", "starting_structure": "a measured one from the Crystallography Open Database", "before_relaxation": {"space_group": "Pnma", "cell": {"a": 5.558, "b": 3.211, "c": 6.273}, "sites": [["Ir", "4c", 0.005, 0.25, 0.2], ["Si", "4c", 0.19, 0.25, 0.57]]}}, "values": {"volume_Å3_per_atom": 13.87, "density_g_per_cm3": 13.19, "formation_energy_eV_per_atom": -0.881, "band_gap_eV": 0.0, "magnetic_order": "none"}, "measured": ["Measured at an unlisted temperature: a = 5.558 Å, b = 3.211 Å and c = 6.273 Å (Korst et al., Journal of Physical Chemistry 61, 1541, 1957; COD 1527672). The relaxed volume is 0.9% smaller. In the measured cell, the relaxed fractional coordinates put every atom within 0.09 Å of its measured place."], "notes_on_the_results": {"notes": ["Relaxed IrSi: space group Pnma, 8 atoms in the primitive cell, 13.87 Å³ per atom, 13.19 g/cm³", "Neighbours: Ir has 6 Si at 2.39 to 2.56 Å and 6 Ir (2 at 2.84, 2 at 3.05 and 2 at 3.13 Å). Si has 6 Ir at 2.39 to 2.56 Å and 2 Si at 2.66 Å.", "Formation energy: −0.881 eV per atom, from fcc Ir (space group Fm-3m) and Si (space group Fd-3m).", "Magnetism: no moments. No lower state with moments came from a search in r²SCAN, or from a start with high spins in PBE0.", "r²SCAN had relaxed the crystal to 14.12 Å³ per atom.", "Band gap (PBE0): none, so it is a metal."]}, "run_times": {"this_calculation": ["r²SCAN single point, 7 runs (8 atoms): from 4 s (108 k-points) to 14 s (320 k-points, spin-polarised, light settings) on 4 vCPUs, summing to 63 s.", "r²SCAN relaxation (8 atoms, 320 k-points, 9 steps): 10 s on 4 vCPUs (AMD EPYC 9R45).", "PBE0 single point, 3 runs (8 atoms, 108 k-points): from 25 s to 1.8 min (spin-polarised) on 16 vCPUs, summing to 3.6 min.", "PBE0 relaxation (8 atoms, 108 k-points, 8 steps): 2.9 min on 16 vCPUs (AMD EPYC).", "Together these used 1.8 vCPU-hours."]}}